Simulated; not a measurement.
{"formula": "AuAlSn", "space_group": "P4/nmm", "property": "band gap", "method": {"name": "HSE06, without phonons or spin–orbit coupling", "program": "dft", "known_error": "In our tests HSE06 closed several narrow gaps, of up to 0.3 eV, and an optical one of 0.75 eV. A zero can also be false where the real crystal has a lower symmetry."}, "notes": ["The remaining notes are on the crystal's structure and ground state.", "r²SCAN puts grey tin, the reference for Sn, about 0.1 eV per atom too far below white tin, the metal (against the real difference in Mehl et al., arXiv:2010.07168). So a metal's formation energy can be about 0.1 eV too high for each Sn atom, as our fit to measured intermetallics also finds, with a wide scatter. That changes its energy above the hull only where elemental Sn is a competing phase."], "structure": {"origin_choice": 2, "cell": {"a": 4.142, "c": 7.02}, "sites": [["Au", "2c", 0.25, 0.25, 0.2262], ["Al", "2a", 0.75, 0.25, 0], ["Sn", "2c", 0.25, 0.25, 0.6334]], "relaxed_in": "r²SCAN", "starting_structure": "a calculated one from the Alexandria database"}, "values": {"band_gap_eV": 0.0, "band_gap_with_spin_orbit_eV": null}, "ground_state": {"method": "r²SCAN", "program": "dft", "energy_above_hull_meV_per_atom": 110, "band_gap_eV": 0.0, "band_gap_with_spin_orbit_eV": 0.0, "magnetic_order": "none"}, "notes_on_the_results": {"notes": ["HSE06 with spin–orbit coupling wasn't run, since so plain a metal would have no gap with it either."]}, "run_times": {"this_property": ["HSE06 single point with band energies (6 atoms, 128 k-points, bands at 4 k-points): 19 s on 16 vCPUs (Intel Xeon)."]}}